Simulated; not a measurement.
{"material": "amorphous SiO₂/largely crystalline HfO₂ with an oxide layer of 50% Be and 50% Ra", "family": "dipole layers between amorphous silica and largely crystalline hafnia", "design": {"dopant": "Ra", "codopant": "Be", "share": 50}, "added_cations_1e14_per_cm2": {"Be": 3.63, "Ra": 3.63}, "method": "Learned potentials made this structure. NEP89 quenched the two films, and PET-MAD relaxed them, and then, with every mass set to 25 u, melted the middle of the stack at 5000 K, held it at 3200 K for 4.5 ps, cooled it to 1400 K in 9 ps and then to 100 K, and relaxed it. r²SCAN at 500 eV (PAW, Γ point, dipole correction) then relaxed it for up to 12 steps, towards 0.12 eV/Å. Atoms tagged 0 stayed where the potentials put them, and those tagged 2 moved as one body. The undoped stacks' and crystalline oxides' values were calculated beforehand in the DFT code, with the same PAW files. A threshold shift is the vacuum step of a blank, which is the same stack with a layer of HfO₂, less this stack's.", "check_against_measurements": "This method missed its check: for six elements, differences between mean shifts were 0.32 V off, where 0.25 was allowed and predicting no change gives 0.44. That supports a large change's direction, and not its size. The other quantities are unchecked. No measured shift was compared for Be. No measured shift was compared for Ra.", "limits": "There is no silicon channel, gate metal or fixed charge, and the layer was put at the interface by hand. The potentials have no explicit long-range electrostatics. PET-MAD's energies favour large dipoles more than r²SCAN's do, so it probably exaggerates differences between layers. The slab's free faces can set its gap. The melt's height is fixed by an assumed volume for each oxide, which the added thickness mostly repeats.", "note": "This is one small glass. Its step scatters from glass to glass by 0.6 to 1.2 V, depending on the layer, so only the mean of many is a prediction. A state's shares are as the DFT code divides it among the atoms, and another division would give other shares.", "zero_of_the_shifts": "The blank only adds HfO₂ to HfO₂, which should shift nothing, yet its vacuum step lies 0.26 ± 0.05 V from that of the stack with no layer, for an unknown cause. So the zero of these shifts is unsure by about that much, and those from the blank were mostly more negative than the measured ones.", "threshold_shift_of_all_cells_V": {"mean": -0.628, "standard_error": 0.077, "cells": 128, "mean_from_the_stack_with_no_layer": -0.363}, "r2SCAN": {"vacuum_step_hafnia_less_silica_eV": 0.008, "slab_gap_eV": 2.637, "highest_filled_state_shares": {"O": 0.94, "Si": 0.03, "Hf": 0.01, "Be": 0.0, "Ra": 0.02}, "lowest_empty_state_shares": {"O": 0.52, "Si": 0.48, "Hf": 0.0, "Be": 0.0, "Ra": 0.0}, "threshold_shift_V": -0.756, "largest_force_left_eV_per_angstrom": 0.095, "dopants": {"Be": {"effective_coordination_number": 3.01, "oxygen_bond_angstrom": 1.567, "share_of_its_oxygens_on_Si": 0.46, "share_of_its_oxygens_on_Hf": 0.77}, "Ra": {"effective_coordination_number": 6.6, "oxygen_bond_angstrom": 2.837, "share_of_its_oxygens_on_Si": 0.24, "share_of_its_oxygens_on_Hf": 0.86}}, "Si_O_Si_bridges": 42, "oxygens_on_one_Si": 11, "O_O_bonds": 0}, "structure_from_the_learned_potentials": {"cell_angstrom": [10.5, 10.5, 29.0], "elements": "O Si Si O Si Si O O O O O O O O Si Si O Si O O Si O Si O O O O O O O O O Si Si Si Si O Si O O O O O O O O O Si Si Si O O Si O Si Si Si O O Si O Si O O O O O O O O Si O O O O Hf O Hf Hf O O Hf O O Hf O O O O O O O O O Hf O O O O Hf Hf O Hf Hf Hf O O Hf O Hf O O Hf Hf Hf O Hf O Hf Hf O Hf O O O O O O O O O O O O Hf O O Hf O O Hf Hf O O O O O Be Ra O Be O Be O Ra Ra O Ra O Be", "tags": "0011110101001001111010101000011110000011100111111000010001011110000010012121122121112112222211121212122112222122222112121111111221211112222112121111111111111111", "positions_angstrom": [[3.792, 8.636, 7.83], [7.759, 6.128, 6.097], [8.925, 0.898, 9.002], [7.173, 7.222, 12.929], [10.309, 8.798, 8.933], [1.997, 9.41, 11.058], [2.529, 9.743, 5.9], [2.774, 2.662, 9.947], [0.84, 8.974, 7.704], [9.682, 7.34, 9.202], [9.82, 1.981, 8.232], [0.315, 0.647, 6.212], [0.558, 9.27, 10.263], [5.934, 2.507, 5.806], [5.158, 8.145, 8.571], [6.219, 0.568, 12.122], [8.636, 3.292, 11.811], [3.104, 1.253, 9.278], [5.959, 9.613, 12.635], [5.305, 6.587, 8.188], [1.206, 0.575, 13.527], [7.894, 6.068, 7.708], [4.209, 1.713, 13.99], [7.062, 10.428, 5.76], [6.732, 3.078, 9.824], [6.581, 5.103, 5.648], [7.075, 1.338, 7.958], [5.059, 8.904, 5.523], [7.426, 7.683, 5.688], [5.07, 8.199, 10.154], [4.551, 6.56, 12.397], [6.298, 0.664, 10.469], [7.615, 4.076, 10.787], [0.003, 4.905, 6.235], [1.467, 10.311, 6.985], [2.9, 5.617, 6.03], [6.392, 8.9, 7.828], [5.436, 4.038, 6.114], [1.28, 4.842, 10.565], [5.95, 5.419, 14.209], [9.068, 1.116, 10.548], [0.161, 3.307, 6.082], [8.515, 2.015, 5.909], [6.615, 5.005, 11.598], [1.435, 9.845, 12.523], [7.703, 1.04, 12.74], [8.924, 0.065, 15.848], [9.013, 1.732, 12.081], [6.033, 1.704, 9.268], [7.073, 1.446, 6.34], [10.377, 5.223, 7.834], [4.625, 1.343, 8.538], [3.629, 8.592, 6.194], [8.654, 5.012, 9.951], [6.535, 8.962, 6.189], [9.963, 1.967, 6.612], [4.356, 5.309, 8.453], [2.639, 1.287, 13.732], [9.2, 5.596, 5.514], [2.703, 4.17, 10.67], [2.93, 0.063, 10.382], [6.067, 6.053, 12.708], [9.078, 9.872, 8.597], [1.372, 5.433, 5.562], [4.016, 4.548, 5.442], [2.956, 5.472, 7.655], [5.168, 4.098, 7.729], [2.117, 0.875, 8.059], [9.283, 7.811, 14.807], [3.246, 7.139, 5.622], [9.157, 5.873, 8.687], [4.096, 3.24, 14.564], [4.222, 7.507, 23.558], [1.988, 4.229, 17.388], [0.725, 10.321, 23.513], [6.031, 10.483, 19.426], [4.351, 3.866, 19.938], [0.724, 3.701, 22.023], [4.225, 8.953, 22.036], [9.078, 5.092, 14.727], [5.976, 5.116, 21.541], [2.604, 4.885, 19.433], [7.234, 3.639, 19.678], [3.393, 6.366, 15.427], [4.224, 3.7, 22.025], [2.653, 7.977, 11.236], [10.403, 1.473, 12.899], [5.976, 10.366, 21.551], [0.724, 5.066, 23.498], [7.722, 10.32, 23.512], [7.726, 5.068, 23.498], [2.474, 5.115, 21.542], [7.818, 0.956, 19.564], [6.212, 9.752, 17.584], [0.948, 2.565, 18.027], [7.722, 2.263, 23.554], [0.48, 6.54, 16.446], [7.722, 7.507, 23.556], [9.952, 1.248, 18.415], [5.973, 6.363, 23.128], [8.263, 2.535, 18.318], [4.222, 2.261, 23.556], [0.724, 8.954, 22.038], [10.27, 8.826, 16.057], [6.818, 0.009, 15.913], [2.475, 2.586, 21.74], [9.474, 7.84, 21.746], [7.724, 8.954, 22.037], [9.473, 10.366, 21.556], [0.167, 4.55, 15.72], [5.973, 7.84, 21.745], [2.473, 10.367, 21.553], [9.473, 6.361, 23.128], [9.472, 1.119, 23.137], [2.474, 6.362, 23.128], [1.49, 4.84, 14.261], [7.686, 6.551, 15.11], [0.724, 2.263, 23.552], [9.321, 10.06, 19.4], [5.973, 1.115, 23.135], [7.19, 1.968, 16.807], [2.398, 6.787, 17.078], [7.411, 6.162, 16.962], [2.294, 1.106, 18.364], [1.005, 3.622, 19.805], [3.91, 5.892, 18.147], [0.272, 2.416, 15.954], [9.473, 2.588, 21.742], [4.228, 10.319, 23.51], [4.269, 9.244, 19.768], [4.225, 5.066, 23.498], [9.663, 3.903, 17.71], [0.684, 9.299, 19.913], [0.677, 10.482, 14.954], [2.422, 9.798, 19.068], [9.475, 5.115, 21.54], [5.972, 2.587, 21.741], [7.723, 3.702, 22.023], [2.474, 7.841, 21.746], [5.331, 1.734, 19.113], [3.519, 5.058, 13.905], [2.474, 1.117, 23.136], [7.665, 8.952, 19.941], [0.724, 7.507, 23.557], [3.205, 4.094, 12.196], [5.104, 0.902, 15.1], [2.06, 8.777, 17.344], [5.746, 2.988, 19.951], [4.889, 3.378, 16.989], [5.057, 1.614, 12.585], [6.622, 8.592, 13.497], [9.47, 8.777, 17.836], [4.144, 7.572, 11.209], [3.972, 4.996, 9.961], [9.591, 6.254, 19.023], [0.155, 6.21, 12.302], [1.604, 6.526, 19.071], [6.03, 6.889, 18.942], [6.766, 8.662, 15.028], [10.121, 1.052, 15.617]]}, "structure_after_r2SCAN": {"cell_angstrom": [10.5, 10.5, 29.0], "elements": "O Si Si O Si Si O O O O O O O O Si Si O Si O O Si O Si O O O O O O O O O Si Si Si Si O Si O O O O O O O O O Si Si Si O O Si O Si Si Si O O Si O Si O O O O O O O O Si O O O O Hf O Hf Hf O O Hf O O Hf O O O O O O O O O Hf O O O O Hf Hf O Hf Hf Hf O O Hf O Hf O O Hf Hf Hf O Hf O Hf Hf O Hf O O O O O O O O O O O O Hf O O Hf O O Hf Hf O O O O O Be Ra O Be O Be O Ra Ra O Ra O Be", "tags": "0011110101001001111010101000011110000011100111111000010001011110000010012121122121112112222211121212122112222122222112121111111221211112222112121111111111111111", "positions_angstrom": [[3.792, 8.636, 7.83], [7.759, 6.128, 6.097], [8.985, 0.902, 9.064], [7.17, 7.452, 12.764], [10.338, 8.797, 8.957], [2.026, 9.491, 11.097], [2.529, 9.743, 5.9], [2.71, 2.727, 9.832], [0.84, 8.974, 7.704], [9.682, 7.345, 9.194], [9.82, 1.981, 8.232], [0.315, 0.647, 6.212], [0.607, 9.242, 10.281], [5.934, 2.507, 5.806], [5.158, 8.145, 8.571], [6.218, 0.694, 12.075], [8.567, 3.324, 11.809], [3.101, 1.297, 9.262], [5.803, 9.758, 12.542], [5.305, 6.587, 8.188], [1.298, 0.809, 13.472], [7.894, 6.068, 7.708], [4.291, 1.984, 13.851], [7.062, 10.428, 5.76], [6.701, 3.152, 9.792], [6.581, 5.103, 5.648], [7.075, 1.338, 7.958], [5.059, 8.904, 5.523], [7.426, 7.683, 5.688], [5.078, 8.224, 10.145], [4.585, 6.588, 12.392], [6.402, 0.718, 10.423], [7.573, 4.126, 10.793], [0.003, 4.905, 6.235], [1.467, 10.311, 6.985], [2.9, 5.617, 6.03], [6.392, 8.9, 7.828], [5.436, 4.038, 6.114], [1.234, 4.972, 10.444], [6.191, 5.678, 14.255], [9.171, 1.152, 10.592], [0.161, 3.307, 6.082], [8.515, 2.015, 5.909], [6.632, 5.093, 11.625], [1.44, 10.046, 12.496], [7.725, 1.048, 12.734], [9.032, 0.382, 15.693], [9.026, 1.797, 12.105], [6.042, 1.747, 9.244], [7.073, 1.446, 6.34], [10.377, 5.223, 7.834], [4.625, 1.343, 8.538], [3.629, 8.592, 6.194], [8.635, 5.038, 9.952], [6.535, 8.962, 6.189], [9.963, 1.967, 6.612], [4.356, 5.309, 8.453], [2.737, 1.515, 13.575], [9.2, 5.596, 5.514], [2.615, 4.226, 10.581], [2.953, 0.123, 10.376], [6.138, 6.194, 12.726], [9.104, 9.878, 8.653], [1.372, 5.433, 5.562], [4.016, 4.548, 5.442], [2.956, 5.472, 7.655], [5.168, 4.098, 7.729], [2.117, 0.875, 8.059], [9.456, 8.124, 14.654], [3.246, 7.139, 5.622], [9.157, 5.873, 8.687], [4.158, 3.507, 14.424], [4.212, 7.891, 23.387], [2.044, 4.554, 17.261], [0.715, 10.705, 23.342], [5.999, 10.87, 19.227], [4.371, 4.252, 19.77], [0.714, 4.085, 21.852], [4.215, 9.337, 21.865], [9.096, 5.414, 14.581], [5.967, 5.5, 21.371], [2.635, 5.235, 19.238], [7.226, 4.03, 19.472], [3.418, 6.501, 15.245], [4.214, 4.084, 21.854], [2.708, 8.087, 11.35], [10.44, 1.66, 12.888], [5.966, 10.75, 21.381], [0.714, 5.451, 23.327], [7.712, 10.704, 23.342], [7.716, 5.452, 23.327], [2.465, 5.499, 21.371], [7.811, 1.303, 19.405], [6.285, 10.132, 17.404], [1.003, 2.884, 17.895], [7.712, 2.647, 23.383], [0.514, 6.774, 16.33], [7.712, 7.892, 23.386], [9.963, 1.616, 18.297], [5.963, 6.747, 22.957], [8.274, 2.864, 18.167], [4.212, 2.645, 23.385], [0.714, 9.339, 21.868], [10.394, 9.154, 15.954], [6.92, 0.374, 15.758], [2.465, 2.97, 21.57], [9.464, 8.224, 21.576], [7.714, 9.338, 21.866], [9.463, 10.751, 21.386], [0.12, 4.849, 15.629], [5.963, 8.224, 21.574], [2.464, 10.751, 21.383], [9.463, 6.746, 22.957], [9.462, 1.503, 22.966], [2.464, 6.746, 22.957], [1.387, 5.087, 14.069], [7.781, 6.952, 15.039], [0.714, 2.647, 23.382], [9.312, 10.406, 19.235], [5.964, 1.5, 22.964], [7.306, 2.311, 16.584], [2.442, 7.063, 16.887], [7.459, 6.497, 16.855], [2.241, 1.34, 18.223], [1.01, 3.99, 19.642], [3.962, 6.27, 17.969], [0.358, 2.722, 15.829], [9.463, 2.972, 21.572], [4.218, 10.703, 23.339], [4.255, 9.602, 19.589], [4.215, 5.45, 23.328], [9.685, 4.218, 17.527], [0.67, 9.626, 19.752], [0.837, 10.792, 14.931], [2.395, 10.035, 18.859], [9.465, 5.499, 21.37], [5.962, 2.971, 21.571], [7.713, 4.086, 21.853], [2.465, 8.225, 21.575], [5.383, 2.136, 18.849], [3.337, 5.202, 13.72], [2.464, 1.502, 22.965], [7.659, 9.307, 19.779], [0.714, 7.891, 23.386], [3.08, 4.081, 12.1], [5.211, 1.154, 14.897], [2.015, 9.068, 17.074], [5.733, 3.377, 19.703], [5.304, 4.244, 16.637], [5.136, 1.86, 12.424], [6.612, 8.807, 13.37], [9.509, 9.13, 17.675], [4.181, 7.658, 11.254], [3.959, 5.013, 9.95], [9.632, 6.596, 18.867], [-0.085, 6.389, 12.193], [1.7, 6.924, 18.888], [6.062, 7.15, 19.021], [6.894, 8.97, 14.86], [10.224, 1.358, 15.509]]}, "run_times": ["melt and quench of 2 cells with the learned potential PET-MAD, 64 runs (160 atoms): 2,158 to 6,108 s each on 4 vCPUs (AMD EPYC, Intel Xeon).", "r²SCAN relaxation, 128 runs (160 atoms): 242 to 1,417 s each on 16 vCPUs (AMD EPYC, Intel Xeon).", "HSE06 single point, 4 runs (160 atoms): 644 to 973 s each on 16 vCPUs (AMD EPYC, Intel Xeon)."]}